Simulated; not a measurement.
{"formula": "Eu3Fe5O12", "space_group": "Ia-3d", "property": "a calculation that gave no result", "of": "relaxed structure and ground state", "method": {"name": "LAK", "program": "VASP 6.6.1", "in_general": "The crystal is relaxed with density functional theory in VASP, a plane-wave PAW code, using LAK, a meta-GGA functional, with spin. DFT starts from a learned potential's guess (PET-MAD or PET-OMat) where that lies near the starting structure, and from the starting structure too where the guess goes far. A few collinear magnetic orders are tried wherever a moment survives, and the relaxation keeps the starting symmetry unless such an order lowers it. All this is at 0 K, for perfectly ordered crystals, without zero-point energy, spin–orbit coupling, a Hubbard U or long-range dispersion forces. VASP gives the energies, forces and stresses, and our own optimiser moves the atoms and the cell, with the stress corrected for the finite cutoff."}, "notes": ["Its times may leave out other runs that it had begun."], "structure": {"relaxed_in": null, "starting_structure": "a measured one from the Crystallography Open Database", "before_relaxation": {"space_group": "Ia-3d", "cell": {"a": 12.497}, "sites": [["Eu", "24c", 0.125, 0, 0.25], ["Fe", "16a", 0, 0, 0], ["Fe", "24d", 0.375, 0, 0.25], ["O", "96h", 0.0278, 0.0555, 0.6485]]}}, "notes_on_the_results": {"notes": ["It was stopped before it finished."]}, "run_times": {"this_calculation": ["The learned potential PET-OMat, first guess at the structure, which DFT may not use (80 atoms): 8 s on 4 vCPUs (AMD EPYC).", "VASP, LAK single point (80 atoms, 2×2×2 k-mesh, spin-polarised, light settings): 5.2 h on 16 vCPUs (Intel Xeon).", "The learned potential PET-OMat, finite-difference Hessian to precondition DFT's relaxation (80 atoms): 12 s on 4 vCPUs (AMD EPYC).", "VASP, LAK relaxation, unfinished (80 atoms, 3×3×3 k-mesh, spin-polarised): 5.0 h on 32 vCPUs (AMD EPYC).", "Together these used 243 vCPU-hours."]}}